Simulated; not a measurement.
{"formula": "BiRuSe", "space_group": "P2_1/c", "property": "refractive index and optical absorption", "method": {"name": "r²SCAN by independent particles, moved to HSE06's gap, without excitons, local fields, phonons or spin–orbit coupling", "program": "dft", "known_error": "In our tests on 54 crystals with direct gaps over 1.2 eV, it missed the refractive index measured below the gap by 3% on average, while Abbe numbers were about a quarter too high, and absorption near the edge was often only half the measured."}, "notes": ["If p, d or f levels of Bi form a band edge, spin–orbit coupling mixes them, which can brighten a weak or forbidden transition, though not one that parity forbids.", "The onsets share the error of HSE06's gap. In our tests on 13 compounds of Ru, Rh or Os without moments, to which it gave under 2.3 eV, HSE06's gap was always wider than the measured one, by 0.35 eV on average.", "Coordinates of k are in the reciprocal axes of the conventional cell.", "The remaining notes are on the crystal's structure and ground state.", "Without spin–orbit coupling, the gap in r²SCAN of a compound of Pb, Bi or Po can be far wider than the real one, as it is in PbTe and Bi₂Te₃."], "caution": "Some of these results are doubtful; see the notes after them.", "structure": {"cell": {"a": 6.55, "b": 6.444, "c": 6.568, "beta": 113.34}, "sites": [["Bi", "4e", 0.145, 0.1375, 0.3749], ["Ru", "4e", 0.2966, 0.5123, 0.3024], ["Se", "4e", 0.3524, 0.6356, 0.6761]], "relaxed_in": "r²SCAN", "starting_structure": "a calculated one, made by putting other elements into a structure from the Materials Project or the Crystallography Open Database and relaxing it with the learned potential PET-OMat"}, "values": {"refractive_index_at_long_wavelengths": 4.67, "electronic_permittivity": 21.8, "refractive_index_at_589_nm": 5.05, "refractive_index_at_589_nm_by_polarisation": {"nearly perpendicular to the ab plane": 4.82, "along b": 4.74, "at 9° from a": 5.58}, "birefringence_at_long_wavelengths": 0.369, "birefringence_at_589_nm": 0.845, "abbe_number": null, "onset_of_direct_absorption_at_1_per_μm_eV": 1.04, "onset_above_band_gap_eV": 0.09, "onset_of_direct_absorption_at_10_per_μm_eV": 1.3, "direct_absorption_at_589_nm_per_μm": 40, "efficiency_of_an_ideal_solar_cell_0.5_μm_thick_by_direct_absorption_percent": 27.9}, "ground_state": {"method": "r²SCAN", "program": "dft", "energy_above_hull_meV_per_atom": 0, "magnetic_order": "none"}, "notes_on_the_results": {"notes": ["Every transition is moved up by 0.37 eV, which makes the least direct gap 1.01 eV, as in HSE06. The band gap in HSE06 is 0.94 eV, and without phonons nothing is absorbed between the two.", "The transition across r²SCAN's least direct gap, at a point near k = (0.4, 0.47, −0.56), is weak: its Kane energy 2|p|²/m is 0.07 eV, as a mean over polarisations. The first transition at that point whose mean Kane energy is 1 eV or more lies 0.05 eV higher.", "The polarisations' onsets lie close together: their spread, from where one reaches 1 per μm to where all do, is 0.08 eV.", "Up to 8 eV, the mean ε₂, smoothed, has a peak of 27 at 2.7 eV.", "Light of 589 nm lies above the direct gap, so the index there is the real part of a complex one, which we haven't tested and which can change fast with the wavelength. The mean index doesn't rise from 656 nm to 486, where it is 5.22 and 5.07, so it has no Abbe number.", "Sunlight (AM1.5G) offers 51.2 mA/cm² above the band gap of 0.94 eV, of which a film 500 nm thick on a mirror, with no reflection at its front, absorbs 46.3 by direct transitions. With only the radiative loss of a perfect absorber with that gap, a film's efficiency would be 27.9%.", "Spin–orbit coupling, which is left out, narrows the least direct gap by 0.20 eV, and may move the onsets by as much."]}, "run_times": {"this_property": ["HSE06 single point with band energies (12 atoms, 64 k-points, bands at 6 k-points): 51 s on 16 vCPUs (AMD EPYC).", "HSE06 single point (12 atoms, 64 k-points): 2.2 min on 16 vCPUs (AMD EPYC).", "r²SCAN single point with independent-particle optics, 2 runs (12 atoms, 150 k-points): 31 s (1 k-point for the optics, 38 empty bands) and 13 min (69 empty bands) on 4 vCPUs (AMD EPYC).", "Together these used 1.7 vCPU-hours."]}}